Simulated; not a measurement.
{"formula": "Sr6AsP2I3", "space_group": "C2/m", "property": "orbital make-up of the electronic states", "method": {"name": "r²SCAN+rVV10, with Löwdin's projections of the states", "program": "our DFT code", "known_error": "In our tests on 61 crystals, our DFT code and VASP agreed within 0.05 eV on a centre and 1 point on a share nine times in ten, but another choice of orbitals often changes a share by 10 to 60% of itself, and typically moves a centre by 0.1 eV, or by 0.3 for an early metal's d and 0.7 for a metal's p."}, "notes": ["Our DFT code projects the states on free atoms' orbitals, made orthogonal by Löwdin's method, and our own script averages over energy, so counts and shares are approximate.", "A shell's centre is the mean energy of the middle 80% of its filled states, over all its element's atoms, and its marks are the means around their 10% and 90% points. Its count includes its share of the bonds, so a formally empty shell has one too.", "Energies are from the valence-band top, and states are counted down to −17 eV. A shell may have gaps between its marks, so its centre is a mean and needn't be a level. Weight in a distant band can pull a mark far out, and the centre too.", "The shares of the highest filled and the lowest empty state are means over any states that are degenerate with them. Those within 0.3 eV can differ, since a flatter band nearby can outweigh that state.", "The rest of the states lies in shells that aren't named, such as most elements' outer s, or in no orbital, as between the atoms. Most metals' empty p shells aren't projected on, so their neighbours' counts and shares take in part of that weight.", "The empty d shell of Sr is projected on for the shares, and not for the counts.", "The d shell of Sr is wide enough to take in part of the neighbours' states, so its weight in the filled states can be too high.", "These states are calculated without spin–orbit coupling, which would split I 5p.", "The remaining notes are on the crystal's structure and ground state.", "The gap in r²SCAN+rVV10 is typically 20 to 30% too narrow, by our tests."], "values": {"filled_shells": {"As 4s": {"electrons_per_atom": 1.8, "centre_eV": -8.6, "lower_mark_eV": -8.6, "upper_mark_eV": -8.4}, "As 4p": {"electrons_per_atom": 5.0, "centre_eV": -0.44, "lower_mark_eV": -1.1, "upper_mark_eV": -0.1}, "P 3p": {"electrons_per_atom": 5.0, "centre_eV": -0.56, "lower_mark_eV": -1.1, "upper_mark_eV": -0.1}, "I 5p": {"electrons_per_atom": 5.7, "centre_eV": -3.65, "lower_mark_eV": -4.2, "upper_mark_eV": -3.0}}, "shares_within_0.3_eV_of_the_valence_band_top_percent": {"P 3p": 42, "As 4p": 30, "Sr 4d": 25, "I 5p": 1, "the rest": 3}, "shares_within_0.3_eV_of_the_conduction_band_bottom_percent": {"Sr 4d": 93, "I 5p": 1, "P 3p": 1, "the rest": 5}, "shares_of_the_highest_filled_state_percent": {"P 3p": 42, "As 4p": 27, "Sr 4d": 26, "I 5p": 4, "the rest": 1}, "shares_of_the_lowest_empty_state_percent": {"Sr 4d": 95, "the rest": 5}}, "structure": {"cell": {"a": 7.853, "b": 13.601, "c": 8.193, "beta": 108.63}, "sites": [["Sr", "4i", 0.2722, 0, 0.8029], ["Sr", "8j", 0.2346, 0.1689, 0.1972], ["As", "2a", 0, 0, 0], ["P", "4g", 0, 0.3333, 0], ["I", "2d", 0, 0.5, 0.5], ["I", "4h", 0, 0.1661, 0.5]], "relaxed_in": "r²SCAN+rVV10", "starting_structure": "a calculated one from the Alexandria database"}, "ground_state": {"method": "r²SCAN+rVV10", "program": "our DFT code", "energy_above_hull_meV_per_atom": 0, "magnetic_order": "none"}, "run_times": {"this_property": ["Our DFT code, r²SCAN+rVV10 single point with density of states, 2 runs (12 atoms, 4×4×4 k-mesh, 567-point k-mesh for the density of states): 69 to 75 s each on 16 vCPUs (Intel Xeon).", "Of these, the runs added for the analysis of the shells (methods run: r²SCAN+rVV10) used 20 vCPU-minutes.", "Of these, the runs added for the analysis of the band edges (methods run: r²SCAN+rVV10) used 18 vCPU-minutes.", "A calculation may also rest on runs that weren't added for it."]}}